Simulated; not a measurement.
{"material": "P6₃/mmc Pt₂Si₃(0001) on P6₃/mmc CuS(0001)", "family": "joints between two conductors", "design": {"substrate": "CuS", "film": "Pt2Si3", "fit": 1}, "method": "One abrupt interface between two stoichiometric slabs in vacuum, at 0 K, with the film strained to the substrate. Indices are on the axes of each space group's standard setting. Each crystal was relaxed beforehand in r²SCAN+rVV10 in VASP. The learned potential PET-MAD ranked its faces and endings, and with D3 chose the arrangement, and but for magnetic metals and some other magnets set the film's thinning and inner displacements and each slab's far face, which DFT holds as they are. r²SCAN+rVV10 in our DFT code (PAW, 480 eV, dipole correction) relaxed up to 6 Å on each side of the interface, and the same atoms of each slab alone, for up to three pairs of endings. The values are those of the pair with the highest work of separation less the cost of its two cuts, which is the potential's less what the bare slabs gain in DFT.", "check_against_measurements": {"summary": "The works were compared with published values for 30 pairs. The 6 pairs of solid elements, whose values rest on estimated surface energies, were 0.27 J/m² off (root mean square), but the 24 of a metal on a carbide, nitride or boride, mostly measured as liquid drops and then raised by 28% (the median by which the solid metals' calculated surface energies exceed their liquids' measured surface tensions), were 1.3 J/m² too high on average, and their differences hardly beat predicting none (1.15 against 1.26 J/m²). The work functions of 41 faces, nearly all of elements, were 0.31 eV off, and 0.11 eV too low on average. Works between other compounds, and the distance, are unchecked. About a fifth of the library was added after this comparison: most of its magnets, ordered alloys and semimetals, every crystal of over 24 atoms, and those with Pr, Nd or a noble gas.", "properties": {"work of separation": {"bar": "missed, with an error in a change of 1.18 J/m², against a bar of 0.45 and 1.44 for predicting no change", "least_change_taken_as_resolved": "1.45 J/m²"}, "contact potential": {"bar": "missed, with an error in a change of 0.41 eV, against a bar of 0.30 and 0.82 for predicting no change", "least_change_taken_as_resolved": "0.45 eV"}}}, "warnings": ["Nothing tests whether the two crystals would react, or whether this interface could be grown. Other faces, endings or oxygen contents can give very different values."], "caution": "Some of these results are doubtful; see the notes after them.", "substrate": {"formula": "CuS", "space_group": "P6_3/mmc", "lattice_lengths_A": [3.755, 3.755, 16.253], "face": "(0001)", "cells_in_the_ending": 1, "outer_planes_before_relaxing": "Cu, S at 0.7 Å, S at 2.8 Å", "bare_work_function_eV": 3.77}, "film": {"formula": "Pt2Si3", "space_group": "P6_3/mmc", "lattice_lengths_A": [3.903, 3.903, 12.003], "face": "(0001)", "cells_in_the_ending": 1, "outer_planes_before_relaxing": "Si, Pt at 0.9 Å, Si at 2.2 Å", "note": "The lattice lengths are the unstrained crystal's, and the bare levels the strained film's.", "bare_work_function_eV": 3.85}, "fit": "1 cell of Pt₂Si₃(0001) on 1 of CuS(0001), with [2-1-10] along [11-20], in 12.2 Å² and 22 atoms; the film is strained by −3.8% and −3.8% in the plane and +3.2% along its normal", "values": {"work_of_separation_J_per_m2": 3.19, "shortest_distance_across_A": 2.12, "contact_potential_eV": 0.08}, "standard_errors": {}, "definitions": {"work_of_separation_J_per_m2": "The energy to part the interface into two relaxed slabs, with the film still strained.", "shortest_distance_across_A": "The shortest distance between an atom of the substrate and one of the film.", "contact_potential_eV": "The film's work function less the substrate's, on the bare faces that join."}, "search": ["the learned potential PET-MAD, with D3's dispersion, relaxed 96 placings of 6 pairs of endings, and has a work of separation of 2.90 J/m² for this one", "CuS ends, before relaxing and in one cell of its face, in Cu, S at 0.7 Å, S at 2.8 Å", "Pt₂Si₃ ends, before relaxing and in one cell of its face, in Si, Pt at 0.9 Å, Si at 2.2 Å"], "other_endings": ["in the same DFT with CuS ending in CuS, Cu at 2.3 Å, which ranks 0.76 J/m² behind: contact potential −1.79 eV and work of separation 2.43 J/m² (its joined cell's furthest atom, of Cu, moved 0.70 Å)", "in the same DFT with CuS ending in CuS, Cu at 2.3 Å and Pt₂Si₃ ending in Si, Pt at 1.4 Å, Si at 2.2 Å, which ranks 1.11 J/m² behind: contact potential −1.45 eV and work of separation 2.39 J/m² (its joined cell's furthest atom, of Cu, moved 0.72 Å)"], "bonding": "shortest distance across 2.12 Å (Si–S, the film's atom first); contacts within 1.17 times their covalent radii and 0.7 Å of both atoms' shortest: Si–S 8.2 per nm² at 2.12 Å", "structure": {"cell_A": [[3.755, 0.0, 0.0], [-1.877, 3.252, 0.0], [0.0, 0.0, 40.32]], "symbols": "Cu S Cu S S Cu Cu S Cu S S Cu Si Pt Si Pt Si Si Pt Si Pt Si", "substrate_atoms": 12, "positions_from_the_learned_potential_A": [[-0.01, 2.16, 6.59], [1.87, 1.08, 6.6], [1.88, 1.08, 8.88], [1.88, 3.25, 9.62], [0.0, 0.0, 11.72], [0.0, 2.17, 12.41], [1.88, 1.08, 14.73], [0.0, 2.17, 14.73], [0.01, 2.12, 17.13], [1.89, 3.21, 17.75], [0.02, 2.11, 20.71], [1.89, 3.19, 19.97], [1.88, 1.01, 33.73], [0.0, 2.09, 32.88], [1.88, 3.17, 31.51], [0.01, 2.09, 30.11], [1.89, 1.0, 29.13], [0.0, 2.08, 27.67], [1.88, 1.0, 26.7], [1.89, 3.18, 25.29], [1.89, 1.04, 23.95], [0.01, 2.12, 22.83]], "relaxed_positions_A": [[-0.01, 2.16, 6.59], [1.87, 1.08, 6.6], [1.88, 1.08, 8.88], [1.88, 3.25, 9.62], [0.0, 0.0, 11.72], [0.0, 2.17, 12.41], [1.88, 1.08, 14.73], [0.0, 2.17, 14.73], [-0.0, 2.13, 17.16], [1.87, 3.22, 17.81], [0.01, 2.11, 20.75], [1.89, 3.19, 20.05], [1.89, 1.03, 33.76], [0.01, 2.11, 32.91], [1.89, 3.19, 31.54], [0.02, 2.11, 30.14], [1.9, 1.02, 29.15], [0.02, 2.1, 27.69], [1.9, 1.02, 26.73], [1.9, 3.19, 25.31], [1.89, 1.02, 24.0], [0.01, 2.11, 22.87]], "largest_force_eV_per_A": 0.017}, "notes_on_the_results": {"warnings": ["The joined cell has rearranged, moving an atom of S in CuS by 2.3 Å, and another search could end elsewhere."]}, "run_times": ["structure search with the learned potential PET-MAD and D3 (22 atoms): 135 s on 16 vCPUs (Intel Xeon).", "r²SCAN+rVV10 relaxation of a slab in our DFT code, 7 runs (10 to 22 atoms): 19 to 73 s each on 16 vCPUs (AMD EPYC, Intel Xeon).", "r²SCAN+rVV10 single point of a slab in our DFT code, 7 runs (10 to 22 atoms): 7 to 45 s each on 16 vCPUs (AMD EPYC, Intel Xeon)."]}